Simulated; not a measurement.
{"formula": "Sr3(AsO4)2", "space_group": "R-3m", "property": "dielectric response", "method": {"name": "r²SCAN perturbation theory, at 0 K", "program": "dft", "known_error": "In our tests against measurements, in r²SCAN, electronic permittivities of main-group and closed-shell compounds were typically 4% too high (65 crystals)."}, "notes": ["The indices and the reflectance, at normal incidence, hold well below the gap and above the vibrations, and the polarisability is by Clausius and Mossotti's relation. A single permittivity is a mean over directions, and the single index and the reflectance follow from the mean electronic permittivity. The principal indices are listed lowest first, and the birefringence is their spread.", "Tensors have x along a and y in the plane of a and b, and a Born tensor is that of the atom at its site's listed position, with a row for each direction of the field. An element's sites are numbered in the structure's order.", "The listed frequencies are harmonic, at Γ and transverse, with each degenerate set given once, and a negative one is imaginary. Stability away from Γ wasn't calculated.", "The remaining notes are on the crystal's structure and ground state.", "The gap in r²SCAN is typically 20 to 30% too narrow, by our tests."], "caution": "Some of these results are doubtful; see the notes after them.", "structure": {"cell": {"a": 5.588, "c": 20.064}, "sites": [["Sr", "3a", 0, 0, 0], ["Sr", "6c", 0, 0, 0.2033], ["As", "6c", 0, 0, 0.4062], ["O", "6c", 0, 0, 0.3226], ["O", "18h", 0.1649, 0.8351, 0.5656]], "relaxed_in": "r²SCAN", "starting_structure": "a calculated one from the Materials Project"}, "values": {"static_permittivity": null, "electronic_permittivity": 3.15, "ionic_permittivity": null, "refractive_index": 1.78, "principal_refractive_indices": [1.77, 1.77, 1.787], "birefringence": 0.017, "reflectance_below_the_gap": 0.078, "electronic_polarisability_Å3_per_formula_unit": 18.0, "static_permittivity_tensor": null, "electronic_permittivity_tensor": [[3.13, 0, 0], [0, 3.13, 0], [0, 0, 3.19]], "born_charges_e": [{"site": "Sr1", "mean": 2.53, "tensor": [[2.57, 0, 0], [0, 2.57, 0], [0, 0, 2.46]]}, {"site": "Sr2", "mean": 2.69, "tensor": [[2.53, 0, 0], [0, 2.53, 0], [0, 0, 3.03]]}, {"site": "As", "mean": 3.28, "tensor": [[3.23, 0, 0], [0, 3.23, 0], [0, 0, 3.39]]}, {"site": "O1", "mean": -1.77, "tensor": [[-1.35, 0, 0], [0, -1.35, 0], [0, 0, -2.61]]}, {"site": "O2", "mean": -1.82, "tensor": [[-2.09, 0.34, 0.25], [0.34, -1.7, -0.14], [0.28, -0.16, -1.68]]}], "infrared_active_frequencies_cm-1": [32, 97, 172, 191, 203, 359, 375, 383, 803, 825, 876], "permittivity_that_each_adds": null, "other_optical_frequencies_cm-1": [-25, 102, 119, 132, 133, 184, 207, 318, 397, 486, 800, 840, 858], "highest_polar_longitudinal_frequency_cm-1": 934}, "ground_state": {"method": "r²SCAN", "program": "dft", "energy_above_hull_meV_per_atom": 0, "magnetic_order": "none"}, "notes_on_the_results": {"notes": ["The static permittivity is too unsure to count as a result. It rests on a polar vibration so soft, at 32 cm⁻¹, that a small error in the forces would change it by more than a fifth. As calculated, the static permittivity would be 56.5 in the plane of a and b and 8.44 along c, with a mean of 40.5.", "The lowest optical vibration's kinetic energy is 100% O, and the highest one's 90% O.", "By site, the lowest vibration's kinetic energy is 100% O2.", "The lowest vibration at Γ, at 25i cm⁻¹, is too near zero to tell whether the crystal would distort.", "The structure's symmetry forbids piezoelectricity.", "The remaining notes are on the crystal's structure and ground state.", "Learned potentials relaxed some other structures of this formula and put them higher, and DFT didn't calculate them, so one may still be lower."]}, "run_times": {"this_property": ["r²SCAN DFPT Γ-point phonons, permittivity and Born charges with their ground state (13 atoms, 4×4×4 k-mesh, further k-points of its own for the field's response): 43 s on 4 vCPUs (AMD EPYC)."]}}